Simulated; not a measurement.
{"formula": "BaTiSeS2", "space_group": "C222_1", "property": "surface energy and work function", "of": {"face": "(0 2 1)", "terminations": ["S, with BaSe at 1.35 Å beneath it as cut", "S, with Ti at 0.46 Å beneath it as cut"]}, "method": {"name": "r²SCAN on a slab", "program": "dft", "known_error": "In our r²SCAN tests, work functions were 0.2 eV too low on average and up to 0.7 (37 faces of 16 crystals), and five elements' mean surface energies within 21% of measurement; compounds' are untested."}, "notes": ["The surface stress is rough: in our test on one face of a metal, it went from 0.8 to 1.9 N/m with the mesh and the thickness.", "The cut isn't flat, but goes round some atoms.", "The slab's two sides differ, so its energy and stress are their means, and any pair of numbers is in the order of the terminations.", "The slab is bare and stoichiometric. A learned potential (PET-OMat) chose its cut and starting positions, from which r²SCAN relaxed it, with its middle held. A reconstruction may have been missed, and no other thickness was tried."], "caution": "Some of these results are doubtful; see the notes after them.", "values": {"mean_surface_energy_J_per_m2": 0.39, "work_function_eV": null, "mean_tensile_surface_stress_averaged_over_directions_N_per_m": 0.7, "outer_atoms_move_out_from_slab_middle_A": [{"S": -0.37}, {"S": 0.27}]}, "structure": {"cell": {"a": 6.882, "b": 12.017, "c": 5.902}, "sites": [["Ba", "4b", 0, 0.1681, 0.25], ["Ti", "4a", 0.5408, 0, 0], ["Se", "4b", 0, 0.6745, 0.25], ["S", "8c", 0.2469, 0.4243, 0.261]], "relaxed_in": "r²SCAN", "starting_structure": "a calculated one, made by putting other elements into a structure from the Materials Project or the Crystallography Open Database and relaxing it with the learned potential PET-OMat", "slab": {"atoms": 30, "thickness_A": 12.6, "surface_cell": {"a": 6.88, "b": 9.1, "gamma": 67.8}}}, "ground_state": {"method": "r²SCAN", "program": "dft", "energy_above_hull_meV_per_atom": 9, "magnetic_order": "none"}, "notes_on_the_results": {"notes": ["The crystal has next to no gap, but the slab has one of 0.62 eV, and its Fermi level is taken at the middle of that. So its levels are unreliable, and aren't given as values.", "Relaxing moves S atoms by up to 1.5 Å, so the values are of a face that has rearranged, and may no longer end as it was cut.", "The atoms of so soft a crystal can stay where the learned potential left them, with forces under the limit, so the outer atoms' moves are unsure.", "The cut breaks 13.8 Ba–S (3.41 to 3.66 Å), 3.5 Ba–Se (3.51 Å), 3.5 Ti–S (2.60 Å), 1.7 Ti–Se (2.58 Å) and 1.7 Ti–Ti (3.00 Å) bonds per nm², for the two new faces together.", "Another cut of this face gives 0.42 J/m², as the mean of its two sides.", "The remaining notes are on the crystal's structure and ground state.", "The ground state's bands, in r²SCAN, touch or overlap only slightly, and that functional can close a real gap."]}, "run_times": {"this_property": ["The learned potential PET-OMat, first guess at the structure, which DFT may not use (10 atoms): 9 s on 4 vCPUs (AMD EPYC).", "The learned potential PET-OMat, screening and relaxations of candidate slabs, 4 runs (at most 112 atoms): from 64 s (1 face) to 4.2 min (12 faces) on 16 vCPUs (AMD EPYC), summing to 8.2 min.", "r²SCAN relaxation in a fixed cell, 4 runs (cell with vacuum): from 70 s (30 atoms, 28 k-points, 6 steps) to 2.3 min (40 atoms, 18 k-points, 8 steps) on 16 vCPUs (AMD EPYC), summing to 6.7 min.", "r²SCAN single point, 7 runs: from 28 s (10 atoms, 950 k-points) to 81 s (30 atoms, 48 k-points, cell with vacuum) on 16 vCPUs (AMD EPYC), summing to 6.6 min.", "r²SCAN single point with band energies, 4 runs (cell with vacuum): from 82 s (30 atoms, 50 k-points, bands at 18 k-points) to 2.3 min (40 atoms, 32 k-points, bands at 17 k-points) on 16 vCPUs (AMD EPYC), summing to 7.3 min.", "Together these used 7.7 vCPU-hours.", "These runs were for 4 cuts of its faces together."]}}